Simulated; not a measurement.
{"material": "amorphous SiO₂/largely crystalline HfO₂ with an oxide layer of 75% Ca and 25% V", "family": "dipole layers between amorphous silica and largely crystalline hafnia", "design": {"dopant": "Ca", "codopant": "V", "share": 25}, "added_cations_1e14_per_cm2": {"Ca": 5.44, "V": 1.81}, "method": "Learned potentials made this structure. NEP89 quenched the two films, and PET-MAD relaxed them, and then, with every mass set to 25 u, melted the middle of the stack at 5000 K, held it at 3200 K for 4.5 ps, cooled it to 1400 K in 9 ps and then to 100 K, and relaxed it. r²SCAN at 500 eV (PAW, Γ point, dipole correction) then relaxed it for up to 12 steps, towards 0.12 eV/Å. Atoms tagged 0 stayed where the potentials put them, and those tagged 2 moved as one body. The undoped stacks' and crystalline oxides' values were calculated beforehand in the DFT code, with the same PAW files. A threshold shift is the vacuum step of a blank, which is the same stack with a layer of HfO₂, less this stack's.", "check_against_measurements": "This method missed its check: for six elements, differences between mean shifts were 0.32 V off, where 0.25 was allowed and predicting no change gives 0.44. That supports a large change's direction, and not its size. The other quantities are unchecked. No measured shift was compared for Ca. No measured shift was compared for V.", "limits": "There is no silicon channel, gate metal or fixed charge, and the layer was put at the interface by hand. The potentials have no explicit long-range electrostatics. PET-MAD's energies favour large dipoles more than r²SCAN's do, so it probably exaggerates differences between layers. The slab's free faces can set its gap. The melt's height is fixed by an assumed volume for each oxide, which the added thickness mostly repeats.", "note": "This is one small glass. Its step scatters from glass to glass by 0.6 to 1.2 V, depending on the layer, so only the mean of many is a prediction. A state's shares are as the DFT code divides it among the atoms, and another division would give other shares.", "zero_of_the_shifts": "The blank only adds HfO₂ to HfO₂, which should shift nothing, yet its vacuum step lies 0.26 ± 0.05 V from that of the stack with no layer, for an unknown cause. So the zero of these shifts is unsure by about that much, and those from the blank were mostly more negative than the measured ones.", "threshold_shift_of_all_cells_V": {"mean": -0.585, "standard_error": 0.078, "cells": 127, "mean_from_the_stack_with_no_layer": -0.326}, "r2SCAN": {"vacuum_step_hafnia_less_silica_eV": -0.019, "slab_gap_eV": 0.991, "highest_filled_state_shares": {"Si": 0.04, "O": 0.93, "Hf": 0.0, "V": 0.0, "Ca": 0.03}, "lowest_empty_state_shares": {"Si": 0.01, "O": 0.25, "Hf": 0.0, "V": 0.74, "Ca": 0.0}, "threshold_shift_V": -1.608, "largest_force_left_eV_per_angstrom": 0.114, "dopants": {"Ca": {"effective_coordination_number": 4.8, "oxygen_bond_angstrom": 2.347, "share_of_its_oxygens_on_Si": 0.54, "share_of_its_oxygens_on_Hf": 0.5}, "V": {"effective_coordination_number": 4.08, "oxygen_bond_angstrom": 1.74, "share_of_its_oxygens_on_Si": 0.5, "share_of_its_oxygens_on_Hf": 0.5}}, "Si_O_Si_bridges": 41, "oxygens_on_one_Si": 14, "O_O_bonds": 0}, "structure_from_the_learned_potentials": {"cell_angstrom": [10.5, 10.5, 29.0], "elements": "Si Si O O Si O O Si O Si Si Si O O O O Si Si O O O O Si O O O O O Si O Si O O O O O Si O Si O Si O O O O O O O O O Si O Si Si Si Si O Si O O O O O Si Si O O O O O O Si O O O O O O Hf O O O O O Hf O O Hf O Hf O O Hf O O O Hf Hf O Hf Hf O O Hf O O O O Hf Hf O Hf Hf Hf O O O O Hf O O O O O O O Hf O Hf Hf O O Hf O O O O Hf Hf Hf O Hf O O O O O O V Ca Ca Ca Ca O Ca Ca O O V O O O O", "tags": "1001111011100101110100101010010110101001110001111110100011100001001110101122122121122222211111211212222112122221212111122211111121222121212111221111111111111111111", "positions_angstrom": [[5.851, 4.037, 15.116], [10.06, 7.42, 6.316], [2.42, 7.739, 7.455], [3.626, 8.074, 9.794], [10.46, 3.268, 12.947], [0.867, 3.494, 9.591], [6.922, 3.686, 10.703], [6.4, 3.985, 6.863], [6.081, 10.398, 10.966], [1.225, 0.529, 12.163], [7.87, 2.543, 11.366], [7.18, 6.887, 6.01], [9.618, 8.591, 7.368], [2.195, 10.333, 13.274], [2.889, 2.609, 8.379], [0.655, 9.295, 9.52], [1.162, 4.728, 10.615], [6.989, 4.899, 9.547], [6.654, 5.325, 5.92], [0.022, 5.788, 10.25], [2.307, 5.9, 5.659], [6.117, 7.909, 5.279], [2.979, 7.203, 11.07], [0.992, 3.598, 6.853], [4.14, 3.794, 9.989], [8.722, 7.001, 5.45], [9.38, 7.966, 10.929], [6.251, 1.048, 8.427], [8.091, 9.01, 7.733], [4.895, 5.311, 15.554], [3.432, 8.661, 8.305], [1.948, 0.709, 10.708], [9.197, 3.197, 11.917], [0.709, 1.144, 8.3], [7.996, 5.99, 10.252], [4.889, 4.062, 7.432], [9.301, 6.342, 11.157], [2.571, 5.163, 8.133], [4.986, 8.916, 5.904], [1.597, 7.946, 11.571], [1.546, 0.113, 9.226], [10.495, 10.0, 11.958], [0.806, 8.001, 5.412], [0.138, 6.085, 7.077], [6.625, 2.439, 6.282], [7.169, 1.682, 12.571], [8.137, 1.416, 10.211], [9.346, 6.026, 12.686], [1.046, 4.267, 12.199], [5.675, 5.79, 9.613], [6.651, 9.484, 15.201], [2.778, 10.134, 8.298], [0.27, 8.739, 10.987], [1.266, 2.675, 8.188], [3.678, 4.028, 8.499], [6.469, 0.862, 6.802], [4.281, 7.066, 11.978], [6.048, 0.497, 12.518], [5.319, 3.525, 13.647], [7.447, 4.266, 8.062], [7.717, 10.283, 6.746], [4.834, 8.659, 7.511], [3.55, 8.438, 5.218], [7.016, 0.392, 9.69], [1.484, 5.181, 6.907], [7.299, 7.582, 7.496], [2.513, 5.672, 10.744], [7.663, 9.452, 9.239], [1.063, 0.503, 15.841], [5.354, 0.035, 5.877], [6.34, 9.845, 13.6], [2.321, 7.546, 5.84], [3.373, 7.401, 17.607], [10.168, 0.759, 19.501], [3.648, 4.369, 23.731], [6.093, 7.864, 23.779], [7.49, 2.298, 17.986], [6.413, 6.112, 21.967], [7.53, 0.864, 22.247], [2.348, 2.499, 17.621], [3.692, 6.109, 21.77], [6.799, 0.391, 16.035], [5.28, 6.673, 19.073], [8.946, 9.611, 21.77], [7.53, 4.363, 22.253], [8.9, 7.864, 23.727], [3.647, 0.865, 23.722], [2.281, 7.861, 22.248], [6.088, 0.859, 23.772], [1.4, 7.866, 17.224], [4.886, 0.324, 18.888], [10.242, 8.927, 17.816], [9.198, 9.403, 19.704], [4.013, 4.678, 18.061], [8.894, 0.866, 23.723], [4.61, 1.181, 12.815], [5.129, 6.854, 16.875], [10.194, 6.112, 23.356], [9.111, 6.311, 18.553], [2.281, 4.363, 22.253], [4.946, 9.61, 23.35], [6.412, 2.614, 21.964], [1.166, 9.612, 21.969], [3.17, 3.918, 16.471], [7.822, 9.343, 18.09], [6.092, 4.359, 23.782], [5.511, 8.503, 15.837], [8.94, 2.617, 21.77], [4.944, 6.11, 23.358], [2.278, 0.864, 22.251], [3.691, 2.62, 21.772], [10.497, 6.023, 20.035], [7.533, 7.861, 22.252], [1.028, 1.036, 17.999], [1.162, 6.111, 21.961], [2.694, 7.917, 20.169], [7.672, 0.728, 20.056], [7.659, 7.901, 20.218], [8.904, 2.521, 19.453], [8.898, 4.369, 23.728], [3.694, 9.609, 21.766], [1.161, 2.612, 21.961], [2.35, 0.874, 20.011], [10.155, 4.078, 19.528], [10.033, 2.331, 17.485], [10.144, 3.677, 14.444], [8.721, 7.814, 16.915], [7.074, 6.593, 17.285], [10.193, 9.611, 23.357], [3.32, 6.114, 19.438], [0.843, 7.86, 23.778], [0.837, 0.864, 23.78], [4.943, 2.612, 23.357], [3.825, 0.484, 15.291], [0.841, 4.36, 23.778], [7.501, 4.319, 20.102], [3.65, 7.863, 23.721], [3.36, 9.75, 19.57], [10.192, 2.612, 23.355], [7.206, 6.165, 19.368], [1.324, 6.239, 18.516], [6.716, 0.501, 18.174], [6.417, 9.61, 21.959], [8.94, 6.114, 21.77], [10.425, 7.979, 20.299], [1.802, 5.111, 15.933], [2.814, 2.799, 14.409], [2.419, 4.501, 20.214], [2.27, 10.193, 15.014], [10.461, 4.635, 17.213], [8.518, 2.217, 15.775], [6.035, 7.736, 10.471], [0.451, 5.912, 14.181], [8.057, 8.688, 15.265], [3.71, 2.722, 19.512], [4.707, 4.743, 11.701], [2.162, 9.75, 17.946], [0.651, 1.817, 12.864], [4.23, 2.024, 14.36], [4.975, 2.778, 15.895], [2.131, 8.545, 15.364], [10.348, 6.938, 16.13], [7.369, 4.038, 15.425]]}, "structure_after_r2SCAN": {"cell_angstrom": [10.5, 10.5, 29.0], "elements": "Si Si O O Si O O Si O Si Si Si O O O O Si Si O O O O Si O O O O O Si O Si O O O O O Si O Si O Si O O O O O O O O O Si O Si Si Si Si O Si O O O O O Si Si O O O O O O Si O O O O O O Hf O O O O O Hf O O Hf O Hf O O Hf O O O Hf Hf O Hf Hf O O Hf O O O O Hf Hf O Hf Hf Hf O O O O Hf O O O O O O O Hf O Hf Hf O O Hf O O O O Hf Hf Hf O Hf O O O O O O V Ca Ca Ca Ca O Ca Ca O O V O O O O", "tags": "1001111011100101110100101010010110101001110001111110100011100001001110101122122121122222211111211212222112122221212111122211111121222121212111221111111111111111111", "positions_angstrom": [[6.063, 4.331, 15.027], [10.06, 7.42, 6.316], [2.42, 7.739, 7.455], [3.647, 8.116, 9.8], [10.538, 3.374, 12.867], [0.878, 3.538, 9.565], [6.998, 3.752, 10.67], [6.4, 3.985, 6.863], [6.132, 10.49, 10.938], [1.323, 0.629, 12.162], [7.981, 2.614, 11.285], [7.18, 6.887, 6.01], [9.618, 8.591, 7.368], [2.417, 10.566, 13.213], [2.889, 2.609, 8.379], [0.699, 9.315, 9.577], [1.225, 4.794, 10.554], [7.028, 4.958, 9.524], [6.654, 5.325, 5.92], [0.095, 5.87, 10.195], [2.307, 5.9, 5.659], [6.117, 7.909, 5.279], [3.032, 7.232, 11.077], [0.992, 3.598, 6.853], [4.152, 3.814, 9.982], [8.722, 7.001, 5.45], [9.442, 8.023, 10.984], [6.251, 1.048, 8.427], [8.091, 9.01, 7.733], [5.06, 5.601, 15.336], [3.432, 8.661, 8.305], [1.976, 0.788, 10.673], [9.324, 3.276, 11.776], [0.709, 1.144, 8.3], [8.07, 6.07, 10.131], [4.889, 4.062, 7.432], [9.345, 6.388, 11.09], [2.571, 5.163, 8.133], [4.986, 8.916, 5.904], [1.652, 7.94, 11.626], [1.564, 0.134, 9.233], [10.637, 10.031, 12.05], [0.806, 8.001, 5.412], [0.138, 6.085, 7.077], [6.625, 2.439, 6.282], [7.333, 1.752, 12.504], [8.208, 1.477, 10.12], [9.325, 5.996, 12.6], [1.136, 4.354, 12.133], [5.712, 5.844, 9.624], [6.764, 9.722, 15.113], [2.778, 10.134, 8.298], [0.343, 8.776, 11.06], [1.266, 2.675, 8.188], [3.678, 4.028, 8.499], [6.469, 0.862, 6.802], [4.342, 7.098, 11.968], [6.14, 0.646, 12.464], [5.618, 3.712, 13.569], [7.447, 4.266, 8.062], [7.717, 10.283, 6.746], [4.834, 8.659, 7.511], [3.55, 8.438, 5.218], [7.072, 0.435, 9.669], [1.484, 5.181, 6.907], [7.299, 7.582, 7.496], [2.581, 5.727, 10.674], [7.689, 9.473, 9.236], [1.245, 0.86, 15.725], [5.354, 0.035, 5.877], [6.371, 9.973, 13.516], [2.321, 7.546, 5.84], [3.528, 7.771, 17.481], [10.34, 1.107, 19.366], [3.814, 4.719, 23.551], [6.259, 8.214, 23.599], [7.657, 2.615, 17.814], [6.579, 6.462, 21.787], [7.696, 1.214, 22.067], [2.533, 2.883, 17.484], [3.858, 6.458, 21.591], [6.936, 0.674, 15.858], [5.433, 7.01, 18.958], [9.112, 9.961, 21.59], [7.696, 4.713, 22.073], [9.066, 8.214, 23.548], [3.812, 1.214, 23.542], [2.447, 8.211, 22.069], [6.254, 1.209, 23.592], [1.554, 8.206, 17.121], [5.044, 0.685, 18.712], [10.388, 9.265, 17.655], [9.354, 9.764, 19.529], [4.208, 5.127, 17.807], [9.06, 1.216, 23.543], [4.757, 1.438, 12.735], [5.252, 7.086, 16.772], [10.36, 6.461, 23.176], [9.263, 6.63, 18.393], [2.447, 4.713, 22.073], [5.112, 9.959, 23.17], [6.578, 2.964, 21.785], [1.332, 9.962, 21.789], [3.341, 4.245, 16.281], [7.985, 9.682, 17.908], [6.258, 4.709, 23.602], [5.63, 8.779, 15.788], [9.106, 2.967, 21.591], [5.109, 6.46, 23.178], [2.444, 1.214, 22.071], [3.857, 2.97, 21.592], [10.626, 6.393, 19.89], [7.699, 8.211, 22.072], [1.22, 1.408, 17.902], [1.328, 6.461, 21.782], [2.832, 8.27, 19.991], [7.826, 1.066, 19.877], [7.828, 8.247, 20.034], [9.064, 2.874, 19.299], [9.064, 4.719, 23.548], [3.86, 9.959, 21.586], [1.327, 2.962, 21.781], [2.533, 1.231, 19.82], [10.326, 4.421, 19.417], [10.213, 2.687, 17.375], [10.218, 3.82, 14.346], [8.879, 8.115, 16.778], [7.207, 6.918, 17.156], [10.359, 9.961, 23.178], [3.479, 6.468, 19.298], [1.009, 8.209, 23.598], [1.003, 1.214, 23.6], [5.109, 2.962, 23.178], [4.022, 0.807, 15.246], [1.007, 4.71, 23.599], [7.658, 4.647, 19.918], [3.816, 8.212, 23.541], [3.533, 10.094, 19.396], [10.358, 2.962, 23.176], [7.355, 6.506, 19.216], [1.484, 6.554, 18.379], [6.874, 0.829, 18.005], [6.583, 9.96, 21.779], [9.106, 6.464, 21.59], [10.594, 8.344, 20.118], [1.934, 5.368, 15.712], [3.047, 3.105, 14.252], [2.653, 4.811, 20.027], [2.459, 10.509, 14.968], [10.679, 4.944, 17.14], [8.684, 2.528, 15.675], [6.054, 7.794, 10.511], [0.467, 6.086, 14.085], [8.177, 8.935, 15.118], [3.955, 3.068, 19.346], [4.763, 4.782, 11.682], [2.323, 10.114, 17.784], [0.699, 1.908, 12.829], [4.449, 2.287, 14.289], [5.177, 3.092, 15.824], [2.29, 8.867, 15.281], [10.524, 7.247, 16.003], [7.569, 4.4, 15.387]]}, "run_times": ["melt and quench of 2 cells with the learned potential PET-MAD, 64 runs (163 atoms): 2,409 to 5,309 s each on 4 vCPUs (AMD EPYC, Intel Xeon).", "r²SCAN relaxation, 127 runs (163 atoms): 123 to 1,104 s each on 16 vCPUs (AMD EPYC, Intel Xeon).", "HSE06 single point, 4 runs (163 atoms): 705 to 958 s each on 16 vCPUs (AMD EPYC, Intel Xeon)."]}